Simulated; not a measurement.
{"formula": "CsLiPtBr6", "space_group": "P312", "property": "Bader charges", "method": {"name": "r²SCAN+rVV10, with Bader's analysis of the density", "program": "our DFT code", "known_error": "In our tests on over 100 crystals, our DFT code's and VASP's mean charges of an element differed by 0.01 e in the median, and by about 0.3 e at most, in perchlorates, where our DFT code's match a calculation with all the electrons."}, "notes": ["A Bader charge is not an oxidation state: in a salt it's usually smaller, and in an alloy it also counts how the atoms share the space.", "Our own script averages the atoms' charges, and gives any maximum of the density on a bond between two like atoms of a non-metal or metalloid to those atoms.", "The values leave out spin–orbit coupling.", "The remaining notes are on the crystal's structure and ground state.", "In our tests on compounds of Rh, Ir, Pd, Pt or Au with oxygen or a halogen, the gap in r²SCAN+rVV10 was typically 30 to 50% narrower than HSE06's, which may itself be too wide.", "With spin–orbit coupling a gap in r²SCAN+rVV10 is usually too narrow, so it needn't be nearer the real one than the gap without."], "structure": {"cell": {"a": 6.644, "c": 8.14}, "sites": [["Cs", "1a", 0, 0, 0], ["Li", "1d", "1/3", "2/3", 0.5], ["Pt", "1f", "2/3", "1/3", 0.5], ["Br", "6l", 0.37, 0.0215, 0.6768]], "relaxed_in": "r²SCAN+rVV10", "starting_structure": "a calculated one from the Alexandria database"}, "values": {"mean_charges_e": {"Cs": 0.87, "Li": 0.9, "Pt": 0.7, "Br": -0.41}, "mean_basin_volumes_Å3": {"Cs": 39.4, "Li": 3.7, "Pt": 16.1, "Br": 36.3}}, "ground_state": {"method": "r²SCAN+rVV10", "program": "our DFT code", "energy_above_hull_meV_per_atom": 90, "magnetic_order": "none"}, "notes_on_the_results": {"notes": ["The basins leave out 11% of the cell, where the density is under 0.001 electrons per bohr³."]}, "run_times": {"this_property": ["Our DFT code, r²SCAN+rVV10 single point with Bader charges (9 atoms, 150 k-points): 35 s on 4 vCPUs (Intel Xeon)."]}}